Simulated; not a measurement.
{"formula": "MgHg3S4", "space_group": "P-43m", "property": "vacancy", "of": {"defect": "S vacancy", "charge": 0}, "method": {"name": "r²SCAN+rVV10 supercell, relaxed in a fixed cell", "program": "dft", "known_error": "In 25 pure metals the vacancy's energy was 0.3 eV from the measured one on average and up to 1.1 eV off, and five vacancies other than O's in compounds with a gap were 0.2 to 1.1 eV too low; no alloy or metallic compound was checked, and of magnetic compounds only two oxides, whose O vacancies were 0.3 and 0.9 eV too high."}, "notes": ["It is in a supercell of 64 atoms that repeats every 11.7 Å.", "In the compound the chemical potential of S is at most its element's, and wherever it is lower, the vacancy costs less by as much.", "Only the neutral defect was calculated, though in a crystal with a gap a charged one may cost less.", "The values leave out spin–orbit coupling.", "The remaining notes are on the crystal's structure and ground state.", "Without spin–orbit coupling, a narrow gap in r²SCAN+rVV10 of a compound of Sb, Te, Hg or Tl can be too wide as well as too narrow."], "caution": "Some of these results are doubtful; see the notes after them.", "structure": {"cell": {"a": 5.83}, "sites": [["Mg", "1a", 0, 0, 0], ["Hg", "3c", 0, 0.5, 0.5], ["S", "4e", 0.2422, 0.2422, 0.2422]], "relaxed_in": "r²SCAN+rVV10", "starting_structure": "a calculated one from the Alexandria database"}, "values": {"formation_energy_with_its_atom_put_in_its_element_eV": 1.83, "the_same_with_no_atom_moved_eV": 2.82, "element_as": "orthorhombic S₈ (space group Fddd)", "change_of_net_moment_muB": 0.0}, "ground_state": {"method": "r²SCAN+rVV10", "program": "dft", "energy_above_hull_meV_per_atom": 54, "magnetic_order": "none"}, "notes_on_the_results": {"notes": ["In the unrelaxed cell, electrons or holes crowd the bands, for which our own rough estimate has taken 0.30 eV off. Without such corrections, relaxing gains 1.29 eV.", "Relaxing moves the nearest atoms: 1 Mg by 0.54 Å outwards; 3 Hg by 0.68 Å inwards. The distances that shorten by 0.4 Å or more, to under 3.6 Å, are 3 Hg–Hg from 4.12 to 2.92 Å.", "The crystal's gap in r²SCAN+rVV10 is 0.76 eV, and the vacancy leaves no level deep in it, and no free electrons or holes. Its filled levels lie in the valence band or near it, so any electrons that it frees lie that low, which doesn't rule out a deep donor.", "A learned potential (PET-OMat) gave DFT its first guess. It also pushed the atoms around this vacancy to look for other minima, and the lowest that it reached in that way led DFT to the same energy as another starting structure. From the undistorted crystal, DFT reached the same energy."]}, "run_times": {"this_property": ["The learned potential PET-OMat, relaxations of a supercell with a vacancy (63 atoms, 1 defect position): 34 s on 16 vCPUs (Intel Xeon).", "r²SCAN+rVV10 relaxation in a fixed cell, 3 runs (2×2×2 k-mesh): from 29 s (63 atoms, 5 steps) to 45 s (63 atoms, 7 steps) on 16 vCPUs (AMD EPYC), summing to 1.8 min.", "r²SCAN+rVV10 relaxation in a fixed cell (63 atoms, 2×2×2 k-mesh, 9 steps): 5 s on one H100 GPU.", "r²SCAN+rVV10 single point, 5 runs (63 atoms): from 31 s to 45 s (both of those: 2×2×2 k-mesh, spin-polarised) on 16 vCPUs (AMD EPYC), summing to 3.4 min.", "r²SCAN+rVV10 single point, 3 runs: from 5 s (8 atoms, 4×4×4 k-mesh) to 3.0 min (63 atoms, 2×2×2 k-mesh, spin-polarised) on 4 vCPUs, summing to 4.1 min.", "r²SCAN+rVV10 single point (63 atoms, 2×2×2 k-mesh): 3 s on one H100 GPU.", "Together these used 1.8 vCPU-hours and 9 s of an H100.", "Its runs, timed or not, include those on the perfect crystal, but not any shared ones behind its element's energy."]}}